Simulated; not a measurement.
{"formula": "RhSi", "space_group": "P2_13", "property": "Seebeck coefficient against doping and temperature", "of": {"carriers": "electrons"}, "method": {"name": "Boltzmann equation at a constant relaxation time, on r²SCAN's bands with spin–orbit coupling", "program": "The DFT code and BoltzTraP2 26.3.1", "known_error": "In our tests on six undoped semimetals at 300 K, it had the wrong sign in four, and missed the measured coefficients by 9 to 177 μV/K. In later tests with the DFT code on ScAs and WSi₂, whose bands overlap by over 1 eV, it had the right signs, and missed their small coefficients by up to 7 μV/K. Our only test on a doped crystal whose bands overlap by over 0.1 eV in r²SCAN was Cu₃SbSe₄, which is really a semiconductor, and there it missed measured coefficients by up to 340 μV/K."}, "notes": ["BoltzTraP2 interpolated the bands from 703 k-points that symmetry leaves distinct, and misses further points near the edges by about 2 meV.", "Each mass is that of one parabolic band with as many electrons and the same conductivity or Seebeck coefficient. Those are of the electrons alone, and count the undoped crystal's own among them.", "While one sign of carrier conducts, the coefficient depends on how the relaxation time changes with energy, and not on its length. The second set of values has scattering in proportion to the density of states, which in doped crystals missed measurements by more, nearly always falling short, and sometimes had the wrong sign. Among undoped semimetals it had the measured sign in CoSi, NbP, NbAs, TaAs and ScAs, but on r²SCAN's bands not in Fe₂VAl.", "Doping only moves the Fermi level in the static crystal's bands, which is crude at 10²¹ per cm³. Phonon drag and polarons are left out, and whether the crystal can be so doped or so heated isn't calculated.", "The remaining notes are on the crystal's structure and ground state.", "A real form can lie above another if it is made at high pressure or temperature. DFT can also misrank two forms, as r²SCAN puts rutile above anatase, and hcp Co above bcc."], "caution": "Some of these results are doubtful; see the notes after them.", "structure": {"cell": {"a": 4.682}, "sites": [["Rh", "4a", 0.0974, 0.0974, 0.0974], ["Si", "4a", 0.408, 0.408, 0.408]], "relaxed_in": "r²SCAN", "starting_structure": "a calculated one from the Materials Project"}, "values": {"net_doping_per_cm3": [1e+18, 1e+19, 1e+20, 1e+21], "seebeck_coefficient_microvolt_per_K": {"300 K": [15, 15, 12, -22], "600 K": [23, 22, 17, -34], "900 K": [22, 21, 16, -37]}, "seebeck_coefficient_with_scattering_by_density_of_states_microvolt_per_K": {"300 K": [-35, -36, -44, -8], "600 K": [-64, -64, -65, -25], "900 K": [-63, -63, -62, -33]}, "conductivity_over_relaxation_time_1e18_per_ohm_m_s": {"300 K": [42, 42, 41, 51], "600 K": [47, 47, 46, 54], "900 K": [54, 54, 54, 60]}, "undoped_seebeck_coefficient_microvolt_per_K": {"300 K": 15, "600 K": 23, "900 K": 22}, "undoped_seebeck_coefficient_with_scattering_by_density_of_states_microvolt_per_K": {"300 K": -35, "600 K": -64, "900 K": -63}, "undoped_conductivity_over_relaxation_time_1e18_per_ohm_m_s": {"300 K": 42, "600 K": 47, "900 K": 54}, "undoped_carriers_of_each_sign_per_cm3": {"300 K": 4.8e+20, "600 K": 5.5e+20, "900 K": 6.7e+20}, "fermi_level_above_the_conduction_band_bottom_eV": {"300 K": [0.46, 0.47, 0.47, 0.63], "600 K": [0.48, 0.48, 0.49, 0.63], "900 K": [0.5, 0.51, 0.51, 0.64]}, "conductivity_mass_in_electron_masses": {"300 K": [0.46, 0.46, 0.47, 0.55], "600 K": [0.48, 0.49, 0.49, 0.56], "900 K": [0.52, 0.52, 0.52, 0.59]}, "seebeck_mass_in_electron_masses": {"300 K": [0.59, 0.59, 0.59, 0.76], "600 K": [0.62, 0.62, 0.63, 0.78], "900 K": [0.69, 0.69, 0.7, 0.83]}, "highest_power_factor_over_relaxation_time_1e10_W_per_m_K2_s": {"300 K": 2.4, "600 K": 6.2, "900 K": 8.4}, "doping_at_that_power_factor_per_cm3": {"300 K": 1e+21, "600 K": 1e+21, "900 K": 1e+21}, "seebeck_coefficient_at_that_power_factor_microvolt_per_K": {"300 K": -22, "600 K": -34, "900 K": -37}, "overlap_of_these_bands_eV": 0.55}, "ground_state": {"method": "r²SCAN", "program": "dft", "energy_above_hull_meV_per_atom": 39, "magnetic_order": "none"}, "notes_on_the_results": {"notes": ["The undoped crystal's own electrons and holes change the coefficient by 10 μV/K or more up to 10²⁰ per cm³ at 300 K, up to 10²¹ at 600 K and up to 10²¹ at 900 K, and the second set's often at heavier doping and lower temperature too. Those values, of which some even have their sign reversed, hang on the overlap, and on giving electrons and holes the same relaxation time. HSE06 gives these bands no gap.", "The bands have an overlap of 0.55 eV, against an overlap of 0.55 eV without spin–orbit coupling. A narrow gap or an overlap can change much with the method, and these results with it.", "Within 0.3 eV of their bottom, the conduction bands have minima at R (one valley, shared by 2 bands). Valleys with a barrier of under 15 meV between them count as one.", "If the real crystal has a gap, even HSE06 may leave it too narrow or closed, since the structure was relaxed without one, which can move the bonds that set it.", "The undoped values hang on the overlap, and the coefficient above all on the assumption that electrons and holes have the same relaxation time. At 300, 600 and 900 K the two sets disagree even in its sign, so the bands alone don't settle it.", "The highest power factor is sought among the dopings of 10¹⁷ to 10²¹ per cm³ that give the coefficient the carriers' own sign, and leave the Fermi level within 0.5 eV of the overlap. At 300, 600 and 900 K it is still rising at one of those limits. At 300, 600 and 900 K its coefficient is under 100 μV/K in size, so the carriers' own conduction of heat would leave a poor thermoelectric.", "The remaining notes are on the crystal's structure and ground state.", "The crystal lies 39 meV per atom above another structure of this formula, one from the Materials Project in space group Pnma."]}, "run_times": {"this_property": ["r²SCAN+SOC single point with band energies, 4 runs (8 atoms, 500 k-points): from 9 s (bands at 35 k-points) to 43 s (bands at 256 k-points) on 16 vCPUs (Intel Xeon), summing to 1.9 min.", "BoltzTraP2, band interpolation and Boltzmann transport (8 atoms, 18 bands, 703 irreducible k-points): 34 s on 4 vCPUs (AMD EPYC).", "BoltzTraP2, band interpolation and search for valleys (8 atoms, 18 bands, 703 irreducible k-points): 27 s on 4 vCPUs (AMD EPYC).", "Together these used 34 vCPU-minutes."]}}